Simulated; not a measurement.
{"formula": "Sb2S3", "space_group": "Pnma", "property": "the elastic constants, and the bulk, shear and Young's moduli", "method": {"name": "small strains, starting from the crystal as relaxed in LAK", "program": "VASP 6.6.1", "run_in": "LAK", "as_run": ["VASP strained the relaxed crystal, in LAK."], "in_general": "The cell is strained slightly along each independent direction, its atoms are relaxed, and the elastic constants are read from the stresses, in the ground state's own method and magnetic order. The moduli are Hill's means for a dense polycrystal at 0 K. They say how a perfect crystal gives at first, and nothing of when it yields or breaks. Our DFT code, VASP or ABINIT gives the forces and stresses, and our own scripts fit the constants to them. Outside our DFT code they also relax the atoms, and they correct VASP's stress for its cutoff."}, "notes": ["VASP strained the relaxed crystal, in LAK."], "caution": "Some of these results are doubtful; see the notes after them.", "structure": {"cell": {"a": 11.987, "b": 3.892, "c": 11.942}, "sites": [["Sb", "4c", 0.0387, 0.25, 0.1744], ["Sb", "4c", 0.3609, 0.25, 0.9642], ["S", "4c", 0.0517, 0.25, 0.6132], ["S", "4c", 0.1954, 0.25, 0.3137], ["S", "4c", 0.3752, 0.25, 0.5678]], "relaxed_in": "LAK", "starting_structure": "a measured one from the Crystallography Open Database"}, "values": {"bulk_modulus_in_GPa": null, "shear_modulus_in_GPa": null, "Young's_modulus_in_GPa": null}, "notes_on_the_results": {"notes": ["Stiffness: no reliable result. Two cells with opposite strains lie on average 0.13 meV per atom lower than they would if their stress were linear in the strain, so the stresses give no reliable elastic constants. That happens where the atoms are about to shift off their places, and any strain of that kind tips them.", "A linear fit to the stresses all the same gives, in GPa, C₁₁ = 21.1, C₁₂ = 13.7, C₁₃ = 10.6, C₂₂ = 84.2, C₂₃ = 18.4, C₃₃ = 30.7, C₄₄ = 19.1, C₅₅ = 5.0, C₆₆ = 5.6 (atoms relaxed under strains of about 1%, x along a and y in the plane of a and b). Hill's mean of those gives a bulk modulus of 21.0 GPa and a shear modulus of 10.1 GPa. These numbers may be far off, and don't count as results."]}, "run_times": {"this_calculation": ["The learned potential PET-OMat, finite-difference Hessian to precondition DFT's relaxation, 7 runs (20 atoms): 9 to 10 s each on 4 vCPUs (Intel Xeon), summing to 68 s.", "VASP, LAK relaxation in a fixed cell for the elastic constants, 7 runs (20 atoms, 32 k-points): from 31 min (7 steps) to 90 min (26 steps) on 16 vCPUs, summing to 5.7 h.", "Together these used 91 vCPU-hours."]}}